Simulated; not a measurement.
{"formula": "GdPtP", "space_group": "P-6m2", "property": "electric field gradients and quadrupole couplings", "method": {"name": "r²SCAN", "program": "dft", "known_error": "In our tests on 74 crystals, none a known magnet or with a U, 83 quadrupole couplings lay typically 10% from the measured ones, but small ones can be far off, and in four salts with nearly degenerate d orbitals Fe's Mössbauer splittings were mostly 1.6 to 3 times too large."}, "notes": ["The gradients are for atoms at rest. Vzz is the tensor's principal value of largest size. A coupling is the size of eQVzz/h, for the isotope's tabulated quadrupole moment Q (Stone, IAEA, INDC(NDS)-0833, 2021).", "Spin–orbit coupling is left out, which can move the gradients at and beside Gd and Pt. In our tests it moved some heavy elements' by next to nothing, and Bi's in Bi₂Se₃ by over half.", "The gradient at Gd is less sure than the known error says: in our tests on three metals, Gd's was 0.4 to 1.6 times the measured one.", "The gradients are those of the magnetic state, whose order, uneven filling of the orbitals or slight distortion can give a site a gradient or an asymmetry that the structure's symmetry forbids. Where it makes a site's atoms differ, the largest is given. An NQR line leaves out the hyperfine field of that order, which would split it.", "The remaining notes are on the crystal's structure and ground state.", "r²SCAN can choose the wrong magnetic order in a metal."], "caution": "Some of these results are doubtful; see the notes after them.", "structure": {"cell": {"a": 4.125, "c": 3.955}, "sites": [["Gd", "1a", 0, 0, 0], ["Pt", "1d", "1/3", "2/3", 0.5], ["P", "1f", "2/3", "1/3", 0.5]], "relaxed_in": "r²SCAN", "starting_structure": "a calculated one from the Materials Project"}, "values": {"sites": {"Gd": {"Vzz_1e21_V_per_m2": -1.04, "asymmetry": 0.0, "Vzz_axis": "along c", "isotope": "155Gd", "quadrupole_coupling_size_MHz": 31.9, "highest_NQR_line_MHz": 15.9}, "Pt": {"Vzz_1e21_V_per_m2": null}, "P": {"Vzz_1e21_V_per_m2": -4.53, "asymmetry": 0.0}}}, "ground_state": {"method": "r²SCAN", "program": "dft", "energy_above_hull_meV_per_atom": 0, "magnetic_order": "ferromagnetic"}, "notes_on_the_results": {"notes": ["In 10²¹ V/m², Vzz comes out as +36.3 (asymmetry 0.00) at Pt. That isn't given as a value, since it's what is left of large parts that cancel, on which our codes have disagreed.", "At P, a coarser mesh of k-points may change the gradient by up to a quarter, or by 0.04 × 10²¹ V/m² where it is small."]}, "run_times": {"this_property": ["r²SCAN single point with electric field gradients (3 atoms, 20,412 k-points, spin-polarised): 95 s on 16 vCPUs (AMD EPYC).", "r²SCAN single point with electric field gradients (3 atoms, 8,400 k-points, spin-polarised): 2.0 min on 4 vCPUs (AMD EPYC).", "Together these used 34 vCPU-minutes."]}}